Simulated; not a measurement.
{"formula": "Cs2GaSb2", "space_group": "Pnma", "property": "band gap", "method": {"name": "HSE06, without phonons or spin–orbit coupling, but for the values that name the coupling", "program": "dft", "known_error": "In our tests on 150 semiconductors to which it gave 1 to 4 eV, HSE06 missed the measured gap by 0.3 eV on average, and was up to about 1 eV too narrow in ionic ones."}, "notes": ["HSE06's band edges were sought on its k-mesh, at points where the ground state's bands lie at or near their edges, and where its own levels pointed to a narrower gap. So a place that symmetry doesn't fix is usually taken from those bands, and is only rough.", "The change that spin–orbit coupling makes to the gap is from HSE06 made self-consistent with it.", "Coordinates of k are in the reciprocal axes of the conventional cell."], "structure": {"cell": {"a": 18.035, "b": 11.115, "c": 8.343}, "sites": [["Cs", "8d", 0.1304, 0.0323, 0.1223], ["Cs", "8d", 0.138, 0.056, 0.6301], ["Ga", "4c", 0.4206, 0.25, 0.3607], ["Ga", "4c", 0.4219, 0.25, 0.8914], ["Sb", "4c", 0.0122, 0.25, 0.3723], ["Sb", "4c", 0.2804, 0.25, 0.3], ["Sb", "4c", 0.2815, 0.25, 0.952], ["Sb", "4c", 0.4961, 0.25, 0.6248]], "relaxed_in": "r²SCAN+rVV10", "starting_structure": "a measured one from the Crystallography Open Database"}, "values": {"band_gap_eV": 1.51, "gap_type": "indirect, but nearly direct", "valence_top_at": "near k = (0, 0, 0.17)", "conduction_bottom_at": "near k = (0, 0, 0.12)", "least_direct_gap_eV": 1.53, "least_direct_gap_at": "near k = (0, 0, 0.17)", "band_gap_with_spin_orbit_eV": 1.5, "least_direct_gap_with_spin_orbit_eV": 1.51}, "ground_state": {"method": "r²SCAN+rVV10", "program": "dft", "energy_above_hull_meV_per_atom": 0, "band_gap_eV": 1.17, "band_gap_with_spin_orbit_eV": 1.16, "magnetic_order": "none"}, "notes_on_the_results": {"notes": ["At their nearest, the two edges' k-points lie 0.03 Å⁻¹ apart."]}, "run_times": {"this_property": ["HSE06 single point with band energies, 2 runs (40 atoms, 4 k-points): 72 s (bands at 2 k-points) and 84 s (bands at 8 k-points) on 32 vCPUs.", "HSE06+SOC single point with band energies (40 atoms, 4 k-points, bands at 2 k-points): 12 min on 32 vCPUs (Intel Xeon).", "Together these used 7.7 vCPU-hours."]}}